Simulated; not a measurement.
{"step": "Rh(C2H4)2(acac)* → Rh(C2H4)2* + acac*", "covered_by": "Al*, 10 in the cell, or 5.6 a nm²", "abbreviations": {"acac": "acetylacetonate, C5H7O2"}, "face": "Rh(211)", "about": "Part of a network of reactions for the thermal atomic layer deposition of Rh on itself. The slab was cut from the crystal at rev-vdW-DF2's lattice (a = 3.811 Å), and is 8.4 Å thick, with its lowest 50% of atoms held. It has (111) terraces three atoms wide, between (100) steps. In rev-vdW-DF2's tests of this slab with Cl, CO and an adatom, a finer k-mesh than the energies' moved an energy of adsorption by up to 0.02 eV (1.3%), a wider cell (where the site was the same) by 0.006 eV (0.4%), and more held layers by 0.03 eV (1.7%), where the percentages are of those energies' mean size. The clean slab has no moment in rev-vdW-DF2, but r²SCAN+rVV10 has a magnetic state that is 2 meV an atom lower, which isn't used.", "method": "Plane-wave PAW DFT in our DFT code. rev-vdW-DF2 made the structures and vibrations, from starts that learned potentials proposed, and r²SCAN+rVV10, optB88-vdW and RPBE are single points on those structures. optB88-vdW is close kin to rev-vdW-DF2, so their agreement shows little. RPBE has no dispersion, so it binds large fragments too weakly, to the slab and to each other. A star marks what is adsorbed. Energies are electronic, with no zero-point energy unless they say so. PET-MAD ran with D3 dispersion. The slab is Rh120, with its lowest 60 atoms held, in a cell of 1.78 nm² by 27.5 Å, with a dipole correction. Its k-mesh is 2×2 shifted for structures and 2×2 shifted for energies, which are extrapolated from a Gaussian smearing of 0.2 eV. Each energy had a search for lower electronic states. rev-vdW-DF2's also tested for a magnet, and the other methods have spin only where it found one. In a bond or a structure the slab's atoms are marked (s) and the layer's (l), and z is from the slab's highest atom under the layer alone. Atoms count as bonded within 1.22 times the sum of their covalent radii plus 0.1 Å, and hollows of different stacking aren't told apart. Wavenumbers are with the slab held still, so by the reduced mass the stretch of a bond to one of its atoms is too low, by up to about half where that atom is much the lighter. The layer is held still too, so the stretch of a heavy atom's bond to one of its light atoms can be several times too low. The layer serves as the surface. Its atoms stay near their places in the lowest arrangement found in which all touch the slab, and none of the slab's moves by over about 1.8 Å. Each energy is taken against that layer alone. Whatever the equation names is added to the whole layer. Whether such a layer would form, or last at a process's temperature, isn't tested here. Each reactant and product is at its lowest found, in a cell of its own with the whole layer.", "the_layer_alone_in_rev-vdW-DF2": {"copies_by_their_bonds": {"Al to 5 Rh": 10}, "contacts_of_bonding_length_between_copies": {"Al–Al": 10}}, "search": "The learned potential PET-MAD began 32 scans, and refined the lowest. DFT tried 2 of its lowest paths, and a lower one may exist. Moves between sites are taken to be faster than the step.", "known_errors": ["Against 15 barriers of small molecules on Ru, Rh, Ir and NiAl, derived from measurements (three are those of functionals that match molecular beams, one of them RPBE), the mean absolute error was 0.41 eV (46% of the mean size) in rev-vdW-DF2, 0.50 (55%) in r²SCAN+rVV10, 0.35 (39%) in optB88-vdW and 0.16 (18%) in RPBE. On average rev-vdW-DF2 put the 7 from the gas 0.56 eV (77%) too low, the 5 splittings on the surface 0.29 eV (31%) too low and the 3 recombinations 0.28 eV (22%) too high. In rev-vdW-DF2, 29 differences between them of over 0.2 eV (0.87 on average) were 58% off, and 86% had the right sign. So rev-vdW-DF2 missed our pass mark (0.2 eV and 25%, with differences under 50% off and 85% right in sign). RPBE met it. Trends between faces are barely tested. No measured case had a halogen, a precursor or a large ligand, or was on Mo or a silicide.", "In all 26 whole reactions that were checked against tabulated enthalpies (of metal halides, carbonyls and RuO₄), all four methods put the way from the gaseous precursor to the film too far uphill, by a mean 1.6 to 1.9 eV a molecule (47% to 57% of the mean size). Their spread doesn't show this error, and how it's shared among the steps is unknown.", "That check is of clean faces. Among spectators only two values were checked, water's binding among O on Ru and CO's barrier to burning among O on Rh (with 0.44 of a layer, against the measured 0.5), and the mean absolute error was 0.18 eV (20% of the mean size) in rev-vdW-DF2, 0.33 (37%) in r²SCAN+rVV10, 0.18 (21%) in optB88-vdW and 0.27 (30%) in RPBE. These are too few for a pass.", "A lower arrangement may exist. A fragment that is no step's reactant has seldom had such a start.", "Of 161 random states and tops on covered faces, a search twice as long from another seed found one lower by over 0.1 eV for 29 (18%), by 1.12 eV at most, and only a higher one for 25. It found one for 1 of the 2 that had none.", "In 14 random cases with no spin in the narrower cells, VASP's r²SCAN+rVV10 gave the saddles' heights over their two ends within 0.008 eV of this program's on average (1.0% of their mean size), and 0.04 eV at worst."], "outcome": "The top is a saddle that was converged on DFT's forces, with a negative curvature along its mode. DFT relaxations from its two sides gave the structures before and after it. Those could stop at 0.05 eV/Å, so either may be a shelf and no true minimum. The Rh–O distance is already 2.40 Å in the minimum before this saddle, which is past what counts as a bond. DFT also followed that first stretch, and its top lies 0.18 eV lower in rev-vdW-DF2.", "top_above_the_reactants_eV": {"covered": {"rev-vdW-DF2": 0.11, "r²SCAN+rVV10": 0.2, "optB88-vdW": 0.17, "RPBE": 0.4, "range": "0.29 eV, 132% of their mean size (0.09 eV without RPBE)"}, "clean": {"rev-vdW-DF2": 0.44, "r²SCAN+rVV10": 0.53, "optB88-vdW": 0.37, "RPBE": 0.17}}, "top_above_the_free_molecule_eV": {"covered": {"rev-vdW-DF2": -2.6, "r²SCAN+rVV10": -2.93, "optB88-vdW": -2.72, "RPBE": -0.25, "range": "2.68 eV, 126% of their mean size (0.33 eV without RPBE)", "signs": "agree"}, "clean": {"rev-vdW-DF2": -2.32, "r²SCAN+rVV10": -2.85, "optB88-vdW": -2.39, "RPBE": 0.13}}, "rise_of_the_top_from_the_clean_face_eV": {"rev-vdW-DF2": -0.28, "r²SCAN+rVV10": -0.09, "optB88-vdW": -0.33, "RPBE": -0.38, "range": "0.29 eV, 107% of their mean size (0.24 eV without RPBE)", "signs": "agree"}, "rates": {"about": "By transition-state theory, at kT/h over the highest in free energy of the top and the two sides, with no tunnelling, diffusion or count of equivalent paths. Where two fragments meet, a constant is per site, and is to be multiplied by both coverages. The adsorbate's atoms vibrate harmonically on a rigid slab, with imaginary modes and those under 50 cm⁻¹ raised to that, which understates the entropy of what is loosely bound. They leave out the layer's own vibrations and the entropy of its arrangements. The products apart have no energy here, so no rise to them is counted.", "°C": [200, 300, 400], "forward": {"rev-vdW-DF2_zero_point_change_to_the_top_eV": -0.07, "rev-vdW-DF2_prefactor_over_the_top_at_300_°C_per_s": "1.3e+12", "log10_rate_constant_per_s": {"rev-vdW-DF2": [11.7, 11.8, 11.8], "r²SCAN+rVV10": [10.8, 11.0, 11.2], "optB88-vdW": [11.0, 11.2, 11.4], "RPBE": [8.6, 9.2, 9.7], "range": [3.1, 2.6, 2.1], "range_without_RPBE": [0.9, 0.8, 0.6]}}, "from_the_gas": {"about": "Of an ideal gas that is trapped at every collision, and then either leaves or takes this step, on 15 sites a nm².", "collisions_per_site_and_s_at_10_Pa": [5000.0, 4600.0, 4200.0], "log10_chance_per_collision": {"rev-vdW-DF2": [0.0, 0.0, 0.0], "r²SCAN+rVV10": [0.0, 0.0, 0.0], "optB88-vdW": [0.0, 0.0, 0.0], "RPBE": [-2.5, -3.0, -3.3], "range": [2.5, 3.0, 3.3], "range_without_RPBE": [0.0, 0.0, 0.0]}}}, "in_rev-vdW-DF2": {"apart": {"Rh(C2H4)2(acac)*": "Rh to 1 Al and 2 Rh; O to 1 Al (×2)"}, "along_the_path": {"before": {"eV_against_the_top_on_the_structures_mesh": -0.18, "parting_Rh1–O27_Å": 2.4, "bonded": "Rh to 1 Al and 2 Rh; C to 1 Rh; H to 1 Rh; O to 2 Al (×2)"}, "top": {"eV_against_the_top_on_the_structures_mesh": 0.0, "parting_Rh1–O27_Å": 2.61, "bonded": "Rh to 2 Al and 1 Rh; C to 1 Rh; H to 1 Rh; O to 2 Al (×2)"}, "after": {"eV_against_the_top_on_the_structures_mesh": -0.5, "parting_Rh1–O27_Å": 3.33, "bonded": "Rh to 2 Al and 2 Rh; C to 1 Al; C to 1 Rh; H to 1 Rh; O to 2 Al; O to 1 Al"}}, "at_the_top": {"bonds_to_the_slab_Å": {"Rh1–Al(l)": [2.54, 2.8], "Rh1–Rh(s)": [2.55], "C8–Rh(s)": [2.39], "H10–Rh(s)": [1.93], "O19–Al(l)": [1.93, 2.01], "O27–Al(l)": [1.92, 2.31]}, "own_bonds_Å": {"Rh1–C2": 2.16, "Rh1–C5": 2.16, "C2–C5": 1.41, "Rh1–C8": 2.29, "C8–H10": 1.14, "Rh1–C11": 2.1, "C8–C11": 1.42, "C14–C18": 1.48, "C18–O19": 1.33, "C18–C20": 1.39, "C20–C22": 1.41, "C22–C23": 1.48, "C22–O27": 1.31}, "bader_charge_e": -1.6, "bader_charges_e": {"Rh1": -0.09, "C2": -0.12, "C5": -0.11, "C8": -0.18, "C11": -0.08, "C14": 0.0, "C18": 0.61, "O19": -1.41, "C20": -0.01, "C22": 0.66, "C23": 0.0, "O27": -1.35}, "work_function_eV": {"the_layer_alone": 4.77, "with_it": 4.0}, "wavenumbers_cm-1": "45i 44 48 67 75 80 99 113 123 130 145 155 163 171 177 206 215 224 267 276 293 364 400 416 433 450 461 527 583 620 637 648 774 785 795 856 863 886 907 915 921 954 978 992 993 1009 1028 1122 1156 1163 1177 1195 1262 1295 1334 1338 1342 1353 1392 1400 1413 1416 1434 1442 1481 1529 2426 2780 2810 2964 2971 2975 3012 3023 3047 3049 3049 3067 3081 3104 3113", "structure_Å": "Rh1 0.00 0.00 2.33; C2 0.14 1.33 4.02; H3 0.90 2.10 3.89; H4 -0.86 1.72 4.22; C5 0.49 0.03 4.43; H6 -0.21 -0.58 5.01; H7 1.54 -0.24 4.56; C8 -0.79 -2.15 2.42; H9 -0.18 -2.67 3.17; H10 -1.19 -2.87 1.63; C11 -1.70 -1.13 2.82; H12 -2.53 -0.89 2.14; H13 -1.91 -0.96 3.88; C14 4.46 -3.03 3.21; H15 5.19 -2.81 3.99; H16 3.77 -3.82 3.54; H17 4.99 -3.43 2.32; C18 3.71 -1.82 2.79; O19 2.69 -2.03 1.95; C20 4.07 -0.54 3.20; H21 4.91 -0.47 3.89; C22 3.46 0.66 2.80; C23 3.96 1.98 3.26; H24 4.69 1.90 4.08; H25 3.12 2.63 3.57; H26 4.44 2.49 2.40; O27 2.48 0.69 1.93; Rh(s) -0.80 0.29 -0.08; Al(l) 1.86 -0.67 0.73; Al(l) 1.05 1.99 0.67; Rh(s) -0.11 -2.30 0.13; Al(l) 2.20 -3.31 0.60"}}, "notes": ["Rh(C2H4)2(acac)* is bound differently on the clean face (Rh to 2 Rh; C to 1 Rh (×3); H to 1 Rh; O to 1 Rh (×2)), so the two faces' values are of unlike states."], "doubts": ["Some of these results are doubtful; see the notes after them."], "notes_on_the_results": {"doubts": ["On PET-MAD 17 of 112 starts of Rh(C2H4)2(acac)* broke up, so it may split as it lands. Its state is only the lowest that stayed whole."]}, "run_times": ["a search for a fragment's layers with the learned potential PET-MAD (160 atoms): 5,094 s on 16 vCPUs (Intel Xeon).", "anneals by molecular dynamics, and relaxations with a learned potential, and not DFT (130 atoms): 38 s on one shared H100.", "relaxations with a learned potential, and not DFT (130 atoms): 1 s on one shared H100.", "rev-vdW-DF2 relaxation of a slab in our DFT code, 3 runs (130 atoms): 169 to 191 s each on 16 vCPUs (AMD EPYC, Intel Xeon).", "rev-vdW-DF2 single point on a slab in our DFT code, with a search for lower electronic states, 4 runs (130 to 157 atoms): 129 to 1,465 s each on 16 vCPUs (Intel Xeon).", "a search for a fragment's poses with the learned potential PET-MAD (157 atoms): 3,822 s on 16 vCPUs (AMD EPYC).", "a search for a step's saddles with the learned potential PET-MAD (157 atoms): 2,820 s on 16 vCPUs (Intel Xeon).", "rev-vdW-DF2 search for a saddle and its ends in our DFT code, with the learned potential PET-MAD choosing the steps, 2 runs (157 atoms): 6,194 to 7,318 s each on 16 vCPUs (Intel Xeon).", "r²SCAN+rVV10 single point on a slab in our DFT code, with a search for lower electronic states, 2 runs (130 to 157 atoms): 261 to 425 s each on 16 vCPUs (AMD EPYC, Intel Xeon).", "optB88-vdW single point on a slab in our DFT code, with a search for lower electronic states, 2 runs (130 to 157 atoms): 231 to 279 s each on 16 vCPUs (Intel Xeon).", "RPBE single point on a slab in our DFT code, with a search for lower electronic states, 2 runs (130 to 157 atoms): 177 to 273 s each on 16 vCPUs (Intel Xeon).", "rev-vdW-DF2 force constants of an adsorbate by finite differences in our DFT code, 5 runs (157 atoms): 1,559 to 4,018 s each on 16 vCPUs (AMD EPYC, Intel Xeon)."]}